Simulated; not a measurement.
{"formula": "AlB2", "space_group": "P6/mmm", "property": "dilute substitutional solute", "of": {"solute": "O", "on_the_site_of": "B"}, "method": {"name": "r²SCAN supercell, relaxed in a fixed cell and corrected for its strain", "program": "dft", "known_error": "In pure non-magnetic metals, plain r²SCAN missed 22 measured heats of solution by 0.13 eV on average and up to 0.5, 32 changes of volume by 0.6 Å³ and up to 3.8, with transition metals' the worst, and 18 bindings with a vacancy by 0.07 eV and up to 0.2, and all three heats at saturation were 0.3 to 0.7 eV too high; no compound was checked."}, "notes": ["One atom of O took the place of one of B in a supercell of 81 atoms that repeats every 9.6 Å, and the atoms were relaxed in the fixed cell.", "Only the kinds of vacancy beside the solute were calculated, and the host's commonest may be another."], "caution": "Some of these results are doubtful; see the notes after them.", "structure": {"cell": {"a": 2.993, "c": 3.269}, "sites": [["Al", "1a", 0, 0, 0], ["B", "2d", "1/3", "2/3", 0.5]], "relaxed_in": "r²SCAN", "starting_structure": "a calculated one from the Materials Project"}, "values": {"replaces": "B", "heat_of_solution_from_its_element_eV": 0.31, "chemical_potential_of_the_replaced_atom_for_that_heat_from_its_element_eV": -0.09, "heat_of_solution_at_saturation_eV": 5.82, "change_of_volume_Å3_per_solute_atom": 4.6, "strongest_binding_with_a_neighbouring_vacancy_eV": 2.41, "that_vacancy_is_of": "B"}, "ground_state": {"method": "r²SCAN", "program": "dft", "energy_above_hull_meV_per_atom": 18, "magnetic_order": "none"}, "notes_on_the_results": {"notes": ["Its heat of solution on B is 0.31 eV, counted from O₂ molecules. That is for the growth of the host that favours the solute most, with a chemical potential, counted from the element at 0 K, of −0.09 eV for B, in equilibrium with elemental Al and solid Al₂₃B₅₀ from the Materials Project. At saturation the heat on B is 5.82 eV, with chemical potentials, counted from the elements at 0 K, of −5.51 eV for O and −0.09 eV for B, in equilibrium with elemental Al, solid Al₂₃B₅₀ from the Materials Project and solid Al₂O₃ from the Materials Project. The higher the heat at saturation, the less dissolves there. The other elements' sites weren't calculated, and may be cheaper.", "Relaxing moves the nearest atoms: 3 B by between 0.07 Å inwards and 0.12 Å outwards. The O ends 0.94 Å off the site, and as nearest neighbours has 2 B at 1.60 Å and 1 Al at 1.77 Å. By the cell's stress and the host's bulk modulus, each atom of O would swell the crystal by 4.6 Å³, or 54% of a mean atom's volume. For the fixed cell's strain, 0.01 eV has been taken off its energy there. This state has no moments, and no run started with one on the solute.", "Its binding energy with a vacancy of B at 1.73 Å is 2.41 eV, so they attract. There the O, which is on B, moves 0.20 Å away from the empty site. That is counted from the solute and the vacancy in cells of their own, with every cell corrected for its strain.", "A vacancy of B at 1.73 Å gains 2.41 eV beside the O, and alone takes only 1.46 eV in the growth for which the heat of solution is given. So by these energies the O would make its own vacancy, and dissolve more cheaply than the heat of solution says, which is for the lone atom.", "No site between the atoms was calculated. Each cell was relaxed again after the O, or a lone vacancy's neighbour, had been pushed 0.3 Å off its place, so that no symmetry could hold it. That lowered the cell's energy by 1.99 eV for the lone O on B and 2.03 eV for the pair with a vacancy of B at 1.73 Å, and the results above are for those forms. A lower form may still have been missed. Zero-point motion and the entropy of vibrations are left out."]}, "run_times": {"this_property": ["Choice of a supercell: 3 s on 16 vCPUs (AMD EPYC).", "r²SCAN single point (3 atoms, 5,832 k-points): 15 s on 16 vCPUs (Intel Xeon).", "r²SCAN single point, 7 runs: from 11 s (3 atoms, 5,832 k-points) to 2.4 min (80 atoms, 6×6×6 k-mesh) on 16 vCPUs (AMD EPYC), summing to 7.6 min.", "r²SCAN relaxation in a fixed cell, 11 runs (3×3×3 k-mesh): from 19 s (81 atoms, 4 steps) to 48 s (81 atoms, 9 steps) on 16 vCPUs (AMD EPYC), summing to 5.8 min.", "Together these used 3.7 vCPU-hours.", "Its runs, timed or not, include those on the perfect crystal, but not any shared ones behind its elements' energies and its competing phases."]}}